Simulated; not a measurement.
{"formula": "C18H34B2FeN2", "space_group": "P-1", "property": "band gap", "method": {"name": "HSE06, without phonons or spin–orbit coupling, but for the values that name the coupling", "program": "dft", "known_error": "In our tests on crystals of molecules or rare-gas atoms, HSE06's gap was 2 to 4.6 eV narrower than our G₀W₀'s and 3.8 narrower than one measured band gap, though 0.3 above one edge of absorption."}, "notes": ["If this gap lies between the filled and the empty d levels of Fe, HSE06 may overstate it, since in pyrite it sets such levels over 1 eV farther apart than GW does (Zhang and Jiang, 2021, Front. Chem. 9, 747972).", "Coordinates of k are in the reciprocal axes of the conventional cell."], "values": {"band_gap_eV": 4.81, "gap_type": "direct", "valence_top_at": "zone-boundary point k = (0, 0, 0.5)", "conduction_bottom_at": "zone-boundary point k = (0, 0, 0.5)", "least_direct_gap_eV": 4.81, "band_gap_with_spin_orbit_eV": 4.78}, "structure": {"cell": {"a": 5.746, "b": 9.312, "c": 9.466, "alpha": 112.3, "beta": 98.38, "gamma": 93.77}, "sites": [["N", "2i", 0.2078, 0.2759, 0.5347], ["H", "2i", 0.0433, 0.7175, 0.3188], ["H", "2i", 0.0272, 0.301, 1.0068], ["H", "2i", 0.0912, 0.606, 0.4354], ["H", "2i", 0.1533, 0.8135, 0.5229], ["H", "2i", 0.117, 0.3567, 0.3356], ["H", "2i", 0.2009, 0.0358, 0.4792], ["H", "2i", 0.2401, 0.4839, 0.8538], ["H", "2i", 0.2821, 0.5176, 0.6064], ["H", "2i", 0.3154, 0.8616, 0.8054], ["H", "2i", 0.3293, 0.9181, 0.1919], ["H", "2i", 0.2859, 0.1527, 0.6816], ["H", "2i", 0.413, 0.2516, 0.3398], ["H", "2i", 0.4266, 0.162, 1.0045], ["H", "2i", 0.4911, 0.3822, 0.8402], ["H", "2i", 0.487, 0.1458, 0.5521], ["H", "2i", 0.5208, 0.5797, 0.8636], ["H", "2i", 0.4686, 0.5824, 0.4074], ["Fe", "1a", 0, 0, 0], ["B", "2i", 0.2043, 0.2463, 0.3507], ["C", "2i", 0.0364, 0.7146, 0.4324], ["C", "2i", 0.0432, 0.1816, 0.934], ["C", "2i", 0.055, 0.082, 0.2379], ["C", "2i", 0.1447, 0.9349, 0.1711], ["C", "2i", 0.1938, 0.9482, 0.8285], ["C", "2i", 0.2543, 0.1084, 0.9337], ["C", "2i", 0.3019, 0.1442, 0.5655], ["C", "2i", 0.3635, 0.4266, 0.6339], ["C", "2i", 0.404, 0.4686, 0.8074]], "relaxed_in": "r²SCAN+rVV10", "starting_structure": "a measured one from the Crystallography Open Database"}, "ground_state": {"method": "r²SCAN+rVV10", "program": "dft", "energy_above_hull_meV_per_atom": 188, "band_gap_eV": 3.1, "magnetic_order": "none"}, "notes_on_the_results": {"notes": ["The gap with spin–orbit coupling is HSE06's, less the 0.03 eV that the coupling takes from the gap in r²SCAN on this structure.", "The remaining notes are on the crystal's structure and ground state.", "Its volume ends 6% smaller than in the measured structure from which it began. The calculation leaves out thermal and zero-point expansion."]}, "run_times": {"this_property": ["HSE06 single point with band energies (57 atoms, 12 k-points, bands at 4 k-points): 19 s on 16 vCPUs (Intel Xeon).", "r²SCAN single point, 2 runs (57 atoms): 9 s (96 k-points) and 15 s (30 k-points) on 16 vCPUs.", "r²SCAN single point with band energies, 2 runs (57 atoms, 30 k-points): 15 s (bands at 7 k-points) and 20 s (bands at 68 k-points) on 16 vCPUs (Intel Xeon).", "r²SCAN+SOC single point with band energies (57 atoms, 30 k-points, with a search for the band edges over many further k-points): 26 s on 16 vCPUs (Intel Xeon).", "Together these used 28 vCPU-minutes.", "Of these, the runs added for a study of the band edges with spin–orbit coupling (methods run: r²SCAN, r²SCAN+SOC) used 23 vCPU-minutes.", "A calculation may also rest on runs that weren't added for it."]}}